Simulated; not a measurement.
{"formula": "HgCdIn2I4", "space_group": "C2/m", "property": "orbital make-up of the electronic states", "method": {"name": "r²SCAN+rVV10, with Löwdin's projections of the states", "program": "our DFT code", "known_error": "In our tests on 61 crystals, our DFT code and VASP agreed within 0.05 eV on a centre and 1 point on a share nine times in ten, but another choice of orbitals often changes a share by 10 to 60% of itself, and typically moves a centre by 0.1 eV, or by 0.3 for an early metal's d and 0.7 for a metal's p."}, "notes": ["Our DFT code projects the states on free atoms' orbitals, made orthogonal by Löwdin's method, and our own script averages over energy, so counts and shares are approximate.", "A shell's centre is the mean energy of the middle 80% of its filled states, over all its element's atoms, and its marks are the means around their 10% and 90% points. Its count includes its share of the bonds, so a formally empty shell has one too.", "In our tests against measurement (in arXiv:1505.05245 and arXiv:2007.11150), r²SCAN put the d states of Zn and Cd 1.6 to 3.2 eV too high.", "Energies are from the valence-band top, and states are counted down to −17 eV. A shell may have gaps between its marks, so its centre is a mean and needn't be a level. Weight in a distant band can pull a mark far out, and the centre too.", "The shares of the highest filled and the lowest empty state are means over any states that are degenerate with them. Those within 0.3 eV can differ, since a flatter band nearby can outweigh that state.", "The rest of the states lies in shells that aren't named, such as most elements' outer s, or in no orbital, as between the atoms. Most metals' empty p shells aren't projected on, so their neighbours' counts and shares take in part of that weight.", "These states are calculated without spin–orbit coupling, which would split Hg 5d, I 5p and In 5p."], "caution": "The crystal's structure or ground state is in some doubt; see the notes after the results.", "values": {"filled_shells": {"Hg 5d": {"electrons_per_atom": 10.0, "centre_eV": -6.35, "lower_mark_eV": -6.6, "upper_mark_eV": -6.1}, "Cd 4d": {"electrons_per_atom": 10.0, "centre_eV": -9.08, "lower_mark_eV": -9.2, "upper_mark_eV": -9.0}, "In 5s": {"electrons_per_atom": 1.9, "centre_eV": -3.56, "lower_mark_eV": -6.1, "upper_mark_eV": -0.8}, "In 5p": {"electrons_per_atom": 1.2, "centre_eV": null, "lower_mark_eV": null, "upper_mark_eV": -1.7}, "I 5p": {"electrons_per_atom": 5.4, "centre_eV": -2.79, "lower_mark_eV": -4.9, "upper_mark_eV": -1.5}}, "shares_within_0.3_eV_of_the_valence_band_top_percent": {"In 5s": 39, "I 5p": 34, "In 5p": 4, "the rest": 23}, "shares_within_0.3_eV_of_the_conduction_band_bottom_percent": {"In 5p": 58, "I 5p": 15, "In 5s": 3, "the rest": 25}, "shares_of_the_highest_filled_state_percent": {"In 5s": 41, "I 5p": 35, "In 5p": 3, "the rest": 21}, "shares_of_the_lowest_empty_state_percent": {"In 5p": 67, "I 5p": 12, "In 5s": 4, "the rest": 17}}, "structure": {"cell": {"a": 13.864, "b": 4.482, "c": 9.854, "beta": 115.26}, "sites": [["Hg", "2a", 0, 0, 0], ["Cd", "2d", 0, 0.5, 0.5], ["In", "4i", 0.3243, 0, 0.8061], ["I", "4i", 0.1218, 0, 0.439], ["I", "4i", 0.3454, 0, 0.1821]], "relaxed_in": "r²SCAN+rVV10", "starting_structure": "a calculated one from the Alexandria database"}, "ground_state": {"method": "r²SCAN+rVV10", "program": "our DFT code", "energy_above_hull_meV_per_atom": 23, "magnetic_order": "none"}, "notes_on_the_results": {"notes": ["Part of In 5p lies far down, among the s bands, which pull its lower mark down to −12.6 eV, and can pull its centre too, which comes out at −4.29 eV, so neither is given as a value.", "The remaining notes are on the crystal's structure and ground state.", "At its size, the gap in r²SCAN+rVV10 is typically 20 to 40% too narrow, by our tests, and can be under half the real one."]}, "run_times": {"this_property": ["Our DFT code, r²SCAN+rVV10 single point with density of states (8 atoms, 6×6×6 k-mesh, 14×14×14 k-mesh for the density of states): 61 s on 16 vCPUs (AMD EPYC)."]}}